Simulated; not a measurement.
{"formula": "HfO2", "space_group": "P4_2/mnm", "property": "point defect", "of": {"defect": "C on O's site"}, "method": {"name": "DD-RSH-CAM supercell at one k-point, with the atoms held where r²SCAN left them after a search in PBEsol, and corrected for its size", "program": "VASP 6.6.1, with our DFT code for the band gap and the permittivities, and pydefect 0.10.1 for the correction", "known_error": "Four deep acceptors' levels were 0.4 to 1.2 eV deeper than measured."}, "notes": ["Charges from +4 to −2 were calculated, in a supercell of 72 atoms whose images lie 9.7 Å apart. There, at one mean-value k-point, away from Γ, VASP relaxed 28 defect structures with PBEsol, and then, with r²SCAN, the best at each charge that the defect held. A relaxation stops, often at its first step in the second functional, once it is predicted to gain under 4 meV more in the first or 8 meV in the second, and that gain is counted. One that runs out of steps may have up to 50 meV left. The size correction (after Kumagai and Oba) uses a static permittivity of 25 to 29 by axis.", "The remaining notes are on the crystal's structure and ground state.", "The gap in r²SCAN is typically 20 to 30% too narrow, by our tests."], "caution": "Some of these results are doubtful; see the notes after them.", "structure": {"cell": {"a": 4.838, "c": 3.22}, "sites": [["Hf", "2a", 0, 0, 0], ["O", "4f", 0.3051, 0.3051, 0]], "relaxed_in": "r²SCAN", "starting_structure": "a calculated one from the Materials Project"}, "values": {"host_band_gap_eV": 6.86, "stable_charges": [4, 0, -1, -2], "further_charges_may_be_stable": true, "transition_levels": [{"charges": "+4/0", "above_valence_band_eV": 3.54, "below_conduction_band_eV": 3.32}, {"charges": "0/-1", "above_valence_band_eV": 3.55, "below_conduction_band_eV": 3.31}, {"charges": "-1/-2", "above_valence_band_eV": 4.21, "below_conduction_band_eV": 2.66}]}, "ground_state": {"method": "r²SCAN", "program": "our DFT code", "energy_above_hull_meV_per_atom": 41, "magnetic_order": "none"}, "notes_on_the_results": {"notes": ["VASP then ran DD-RSH-CAM on eight of the defect's structures and on the perfect cell, with the atoms held. Those are the states that were stable in r²SCAN or might become so, and the hybrid hasn't tested any other charge. The valence-band top is the perfect cell's highest level, moved by r²SCAN's step from its k-point to the true top, and the gap of 6.9 eV is DD-RSH-CAM's by our DFT code. These values leave out spin–orbit coupling, which hardly changes the ground state's gap. DD-RSH-CAM's share of exact exchange falls from 100% at short range to 23% at long range, which is the inverse of the crystal's electronic permittivity, and is half way between at 0.3 Å. Where a band edge is made of d levels whose shell isn't full, DD-RSH-CAM's gap can be far too wide: by 1 to 3 eV in the monoxides from MnO to NiO (Liu et al., 2020, J. Phys.: Condens. Matter 32, 015502). In our tests it is 0.7 eV too wide in TiO₂, whose shell is empty, and in LiCoO₂, whose cobalt has no moment, it is 6.5 eV where HSE06 gives 4.2.", "As the Fermi level rises through the gap, the defect's charge goes from +4 to 0, then −1, then −2. (+4/0) lies 3.54 eV above the valence-band top and 3.32 eV below the conduction-band bottom. It takes more than one electron at once (negative U), and there the charge +3 lies 0.37 eV higher, +2 lies 0.98 eV higher and +1 lies 0.46 eV higher. (0/−1) lies 3.55 eV above the valence-band top and 3.31 eV below the conduction-band bottom. (−1/−2) lies 4.21 eV above the valence-band top and 2.66 eV below the conduction-band bottom.", "Counting from the valence-band top, the study from r²SCAN's energies, in HSE06's gap of 5.6 eV, has (+4/0) at 2.57 eV; (0/−1) at 2.62 eV; (−1/−2) at 3.25 eV. That puts (+4/0) 3.06 eV, (0/−1) 3.01 eV and (−1/−2) 2.39 eV below HSE06's conduction-band bottom.", "At a charge of −2, it has 3 Hf at 2.05 Å, where O had 3 Hf at 2.09 Å, and lies 0.4 Å off the site. At a charge of −1, with one unpaired electron and 60% of the atoms' spin on one C, it has 3 Hf at 2.11 Å, where O had 3 Hf at 2.09 Å. At a charge of 0, with two unpaired electrons and 61% of the atoms' spin on one C, it has 3 Hf at 2.18 to 2.22 Å, where O had 3 Hf at 2.09 Å. At a charge of +4, it has 2 O at 1.33 to 1.36 Å, where O had 3 Hf at 2.09 Å (of which 3 Hf are now 2.61 to 3.25 Å away), and lies 1.8 Å off the site.", "At a charge of +4, DD-RSH-CAM leaves a force of 1.1 eV/Å, net of any in the perfect cell, on an atom, so that state might gain up to some tenths of an eV by relaxing.", "No charge more positive than +4 was calculated, though it may reach one, so a level may be missing. Each charge's spin was chosen at a k-point that splits degenerate levels, and in PBEsol unless another came close there, so a higher one may be the true one. Only the nearest neighbours are listed, so longer bonds may be left out.", "The remaining notes are on the crystal's structure and ground state.", "The crystal lies 41 meV per atom above another structure of this formula, a measured one (COD 1528988) in space group P2_1/c."]}, "run_times": {"this_property": ["Our DFT code, r²SCAN DFPT permittivity and Born charges with their ground state (6 atoms, 175 k-points, further k-points of its own for the field's response): 14 s on 4 vCPUs (Intel Xeon).", "Our DFT code, RPA@r²SCAN dielectric matrix at one q-point with its ground state (6 atoms, 8 k-points, 677 empty bands, 150 eV screening cutoff): 10 s on 4 vCPUs (Intel Xeon).", "Our DFT code, DD-RSH-CAM single point (6 atoms, 64 k-points): 13 s on 16 vCPUs (Intel Xeon).", "Our DFT code, DD-RSH-CAM's screened stand-in single point with band energies (6 atoms, 64 k-points, bands at 1 k-point): 16 s on 16 vCPUs (Intel Xeon).", "Our DFT code, r²SCAN single point (6 atoms, 175 k-points): 6 s on 4 vCPUs (Intel Xeon).", "Our DFT code, HSE06 single point with band energies (6 atoms, 64 k-points, bands at 1 k-point): 12 s on 16 vCPUs (Intel Xeon).", "Our DFT code, r²SCAN single point with band energies (6 atoms, 250 k-points, bands at 4 k-points): 4 s on 4 vCPUs (Intel Xeon).", "Our DFT code, r²SCAN DFPT Γ-point phonons, permittivity and Born charges with their ground state (6 atoms, 175 k-points, further k-points of its own for the field's response): 26 s on 4 vCPUs (Intel Xeon).", "pydefect, finite-size charge corrections, 46 runs: 2 to 5 s each on 4 vCPUs (AMD EPYC), summing to 1.7 min.", "Its runs, timed or not, include those on the perfect crystal, and the semilocal search for the defect's structures."]}}